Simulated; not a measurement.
{"formula": "LuN", "space_group": "Fm-3m", "property": "relaxed structure and ground state", "method": {"name": "OFR2", "program": "VASP 6.6.1", "in_general": "The crystal is relaxed with density functional theory in VASP, a plane-wave PAW code, using OFR2, a meta-GGA functional that takes the density's Laplacian in place of the orbitals' kinetic energy, with spin. DFT starts from a learned potential's guess (PET-MAD or PET-OMat) where that lies near the starting structure, and from the starting structure too where the guess goes far. A few collinear magnetic orders are tried wherever a moment survives, and the relaxation keeps the starting symmetry unless such an order lowers it. All this is at 0 K, for perfectly ordered crystals, without zero-point energy, spin–orbit coupling, a Hubbard U or long-range dispersion forces. VASP gives the energies, forces and stresses, and our own optimiser moves the atoms and the cell, with the stress corrected for the finite cutoff. In our tests 14 of 17 magnets with up to four atoms gave a result, for 4 to 38 core-hours each, and most larger ones hadn't after three hours on 16 CPUs. Its stress missed its energy's slope by enough to move the volumes of elemental H, Mn and Fe by 4 to 5%, and its forces on Zr were noisy by up to 0.08 eV/Å. Two elements that it doesn't take here converged in it to energies that seem too low by over 0.1 eV per atom, and a compound could do the same.", "caveats": ["In our tests this functional took one or more elements, which it isn't run on, to energies that seem too low by over 0.1 eV per atom. A compound could do the same."]}, "values": {"volume_Å3_per_atom": 13.1, "density_g_per_cm3": 11.98, "formation_energy_eV_per_atom": -2.004, "band_gap_eV": 0.0, "magnetic_order": "none"}, "structure": {"cell": {"a": 4.715}, "sites": [["Lu", "4a", 0, 0, 0], ["N", "4b", 0.5, 0.5, 0.5]], "relaxed_in": "OFR2", "starting_structure": "a measured one from the Crystallography Open Database", "before_relaxation": {"space_group": "Fm-3m", "cell": {"a": 4.766}, "sites": [["Lu", "4a", 0, 0, 0], ["N", "4b", 0.5, 0.5, 0.5]]}}, "measured": ["Measured at an unlisted temperature: a = 4.766 Å (Wyckoff, Crystal Structures, volume 1, 1963; COD 9008670). The relaxed volume is 3.2% smaller."], "notes_on_the_results": {"notes": ["Relaxed LuN: space group Fm-3m, 2 atoms in the primitive cell, 13.10 Å³ per atom, 11.98 g/cm³", "Neighbours: Lu has 6 N at 2.36 Å and 12 Lu at 3.33 Å [LuN₆ octahedron]. N has 6 Lu at 2.36 Å.", "Formation energy: −2.004 eV per atom, from hcp Lu (space group P6_3/mmc) and N₂ molecules.", "Magnetism: no moments. No lower state came from starting with parallel spins.", "Band gap (OFR2): none, as the valence and conduction bands overlap, by at least 0.15 eV. The density of states at the Fermi level, averaged over about 0.1 eV, is 0.02 per eV per atom."]}, "run_times": {"this_calculation": ["VASP, OFR2 single point, 3 runs (2 atoms, light settings): from 38 s (6×6×6 k-mesh, spin-polarised) to 62 s (12×12×12 k-mesh, spin-polarised) on 4 vCPUs (AMD EPYC), summing to 2.3 min.", "The learned potential PET-OMat, finite-difference Hessian to precondition DFT's relaxation, 2 runs (2 atoms): 8 to 13 s each on 4 vCPUs.", "VASP, OFR2 relaxation (2 atoms, 12×12×12 k-mesh, 3 steps): 2.8 min on 4 vCPUs (AMD EPYC).", "VASP, OFR2 relaxation (2 atoms, 16×16×16 k-mesh, 3 steps): 1.7 min on 16 vCPUs (AMD EPYC).", "VASP, OFR2 single point with band energies (2 atoms, 12×12×12 k-mesh, bands at 534 k-points): 4.5 min on 4 vCPUs (AMD EPYC).", "Together these used 67 vCPU-minutes."]}}